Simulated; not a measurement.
{"formula": "K2NaAlO3", "space_group": "Cmme", "property": "effective masses", "method": {"name": "r²SCAN without spin–orbit coupling or phonons, as the bare bands' conductivity masses, averaged over each edge's carriers at 300 K", "program": "The DFT code and BoltzTraP2 26.3.1", "known_error": "We have no test on bands as narrow as its holes', whose masses depend strongly on the functional, and whose real carriers often hop as small polarons, while in our tests the electrons' masses of 12 semiconductors were 8% off HSE06's."}, "notes": ["A carrier's mass is the harmonic mean over directions.", "The distance to the next band is the least at one k-point, among the states within 0.1 eV of the edge.", "Coordinates of k are in the reciprocal axes of the conventional cell.", "The remaining notes are on the crystal's structure and ground state.", "The gap in r²SCAN is typically 20 to 30% too narrow, by our tests."], "structure": {"cell": {"a": 5.886, "b": 10.966, "c": 6.58}, "sites": [["K", "4a", 0.25, 0, 0], ["K", "4g", 0, 0.25, 0.3509], ["Na", "4b", 0.25, 0, 0.5], ["Al", "4g", 0, 0.25, 0.842], ["O", "4e", 0.25, 0.25, 0], ["O", "8m", 0, 0.115, 0.6965]], "relaxed_in": "r²SCAN", "starting_structure": "a calculated one, made by putting other elements into a structure from the Materials Project or the Crystallography Open Database and relaxing it with the learned potential PET-OMat"}, "values": {"electron_mass_mₑ": 0.44, "electron_masses_by_direction_mₑ": {"along a": 0.41, "along b": 0.44, "along c": 0.49}, "electron_density_of_states_mass_mₑ": 0.44, "effective_density_of_conduction_states_at_300_K_per_cm3": 7.3e+18, "conduction_bottom_at": "Γ", "distance_to_the_next_conduction_band_eV": 1.85, "hole_mass_mₑ": 3.5, "hole_masses_by_direction_mₑ": {"along a": 3.2, "along b": 3.4, "along c": 4.2}, "hole_density_of_states_mass_mₑ": 3.3, "effective_density_of_valence_states_at_300_K_per_cm3": 1.5e+20, "valence_top_at": "zone-boundary point k = (0, 1, 0.5)", "distance_to_the_next_valence_band_eV": 0.11}, "ground_state": {"method": "r²SCAN", "program": "dft", "energy_above_hull_meV_per_atom": 0, "magnetic_order": "none"}, "run_times": {"this_property": ["r²SCAN single point with band energies, 2 runs (14 atoms, 48 k-points): 8 s (bands at 4 k-points) and 13 s (bands at 60 k-points) on 4 vCPUs (AMD EPYC).", "r²SCAN single point with band energies, 4 runs (14 atoms, 48 k-points): from 8 s (bands at 92 k-points) to 12 s (bands at 320 k-points) on 16 vCPUs (AMD EPYC), summing to 42 s.", "BoltzTraP2, band interpolation and Boltzmann transport (14 atoms, 6 bands, 395 irreducible k-points): 18 s on 4 vCPUs (Intel Xeon).", "Together these used 14 vCPU-minutes."]}}